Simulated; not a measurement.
{"formula": "CdAlBiTe", "space_group": "R3m", "property": "surface energy and band edges", "of": {"face": "(1 0 -1 1)", "terminations": ["Te, with Al at 0.46 Å beneath it as cut", "Cd, with Bi at 0.49 Å beneath it as cut"]}, "method": {"name": "r²SCAN+rVV10 on a slab, with HSE06 for the band edges that are marked so", "program": "dft", "known_error": "We haven't tested such a face's values against measurement."}, "notes": ["The surface stress is rough: in our test on one face of a metal, it went from 0.8 to 1.9 N/m with the mesh and the thickness.", "The cut breaks 5.8 Cd–Te (2.83 Å) and 2.9 Al–Bi (2.75 Å) bonds per nm², for the two new faces together.", "The slab's two sides differ, so its energy and stress are their means, and any pair of numbers is in the order of the terminations.", "The slab is bare and stoichiometric. A learned potential (PET-OMat) chose its cut and starting positions, from which r²SCAN+rVV10 relaxed it, with its middle held. A reconstruction may have been missed.", "The remaining notes are on the crystal's structure and ground state.", "Without spin–orbit coupling, the gap in r²SCAN+rVV10 of a compound of Pb, Bi or Po can be far wider than the real one, as it is in PbTe and Bi₂Te₃.", "With spin–orbit coupling a gap in r²SCAN+rVV10 is usually too narrow, so it needn't be nearer the real one than the gap without."], "caution": "Some of these results are doubtful; see the notes after them.", "structure": {"cell": {"a": 4.523, "c": 22.387}, "sites": [["Cd", "3a", 0, 0, 0], ["Al", "3a", 0, 0, 0.4989], ["Bi", "3a", 0, 0, 0.1271], ["Te", "3a", 0, 0, 0.6175]], "relaxed_in": "r²SCAN+rVV10", "starting_structure": "a calculated one, made by putting other elements into a structure from the Materials Project or the Crystallography Open Database and relaxing it with the learned potential PET-OMat", "slab": {"atoms": 24, "thickness_A": 23.1, "surface_cell": {"a": 4.52, "b": 7.91, "gamma": 106.6}}}, "values": {"mean_surface_energy_J_per_m2": 0.63, "ionisation_energy_eV": null, "electron_affinity_eV": null, "mean_tensile_surface_stress_averaged_over_directions_N_per_m": 0.3, "outer_atoms_move_out_from_slab_middle_A": [{"Te": 0.3}, {"Cd": -0.96}]}, "ground_state": {"method": "r²SCAN+rVV10", "program": "dft", "energy_above_hull_meV_per_atom": 12, "magnetic_order": "none"}, "notes_on_the_results": {"notes": ["Once relaxed, the slab seems to have an electric field inside, which tilts its levels from one face to the other. So its levels are unreliable, and aren't given as values.", "Relaxing moves Cd atoms by up to 1.1 Å, so the values are of a face that has rearranged, and may no longer end as it was cut.", "The slab has next to no gap, because its faces have states of their own or charge passes between them. Moments or a larger reconstruction could open a gap and lower the energy.", "The values leave out spin–orbit coupling, which takes the crystal's gap from 0.44 to 0.00 eV, and can move both band edges. If it inverts the bands, the real face may have states that cross the gap."]}, "run_times": {"this_property": ["The learned potential PET-OMat, first guess at the structure, which DFT may not use (4 atoms): 10 s on 4 vCPUs (AMD EPYC).", "The learned potential PET-OMat, screening and relaxations of candidate slabs, 4 runs (at most 128 atoms): from 46 s (1 face) to 2.6 min (12 faces) on 16 vCPUs (AMD EPYC), summing to 5.2 min.", "r²SCAN+rVV10 relaxation in a fixed cell, 5 runs (cell with vacuum): from 26 s (16 atoms, 15 k-points, 5 steps) to 67 s (40 atoms, 9 k-points, 5 steps) on 16 vCPUs (AMD EPYC), summing to 4.2 min.", "r²SCAN+rVV10 single point, 16 runs: from 15 s (16 atoms, 15 k-points, cell with vacuum) to 3.2 min (48 atoms, 42 k-points, cell with vacuum) on 16 vCPUs, summing to 20 min.", "r²SCAN+rVV10 single point, 7 runs: from 15 s (4 atoms, 252 k-points) to 86 s (4 atoms, 1,584 k-points) on 4 vCPUs (AMD EPYC), summing to 4.3 min.", "r²SCAN+rVV10 single point with band energies, 2 runs (cell with vacuum): 78 s (40 atoms, 16 k-points, bands at 20 k-points) and 2.5 min (24 atoms, 84 k-points, bands at 29 k-points) on 16 vCPUs (AMD EPYC).", "r²SCAN+rVV10 single point with band energies, 2 runs (4 atoms, bands at 1 k-point): 8 s (108 k-points) and 9 s (196 k-points) on 4 vCPUs (AMD EPYC).", "HSE06 single point (4 atoms, 108 k-points): 13 s on 16 vCPUs (AMD EPYC).", "HSE06 single point, 2 runs (cell with vacuum): 10 min (16 atoms, 15 k-points) and 17 min (28 atoms, 9 k-points) on 16 vCPUs (AMD EPYC).", "Together these used 16 vCPU-hours.", "These runs were for 6 cuts of its faces together."]}}